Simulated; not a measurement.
{"formula": "Au6GeBi2", "space_group": "P-3m1", "property": "electric field gradients and quadrupole couplings", "method": {"name": "r²SCAN", "program": "dft", "known_error": "These runs use's own PAW data, which differ from the ground state's."}, "notes": ["Spin–orbit coupling is left out, which can move the gradients at and beside Au and Bi. In our tests it moved some heavy elements' by next to nothing, and Bi's in Bi₂Se₃ by over half."], "caution": "Some of these results are doubtful; see the notes after them.", "values": {"sites": {"Au": {"Vzz_1e21_V_per_m2": -7.13, "asymmetry": 0.25, "isotope": "197Au", "quadrupole_coupling_size_MHz": 94.3, "highest_NQR_line_MHz": 47.7}, "Ge": {"Vzz_1e21_V_per_m2": -4.39, "asymmetry": 0.0, "isotope": "73Ge", "quadrupole_coupling_size_MHz": 20.8, "highest_NQR_line_MHz": 3.46}, "Bi": {"Vzz_1e21_V_per_m2": 5.74, "asymmetry": 0.0, "Vzz_axis": "along c", "isotope": "209Bi", "quadrupole_coupling_size_MHz": 58.6, "highest_NQR_line_MHz": 9.76}}}, "structure": {"cell": {"a": 6.136, "c": 5.727}, "sites": [["Au", "6i", 0.1788, 0.8212, 0.3118], ["Ge", "1a", 0, 0, 0], ["Bi", "2d", "1/3", "2/3", 0.8214]], "relaxed_in": "r²SCAN", "starting_structure": "a calculated one from the Alexandria database"}, "ground_state": {"method": "r²SCAN", "program": "dft", "energy_above_hull_meV_per_atom": 102, "magnetic_order": "none"}, "notes_on_the_results": {"notes": ["The gradients are for atoms at rest. Vzz is the tensor's principal value of largest size. A coupling is the size of eQVzz/h, for the isotope's tabulated quadrupole moment Q (Stone, IAEA, INDC(NDS)-0833, 2021, and for Bi arXiv:2503.19488).", "By Löwdin's projections in the DFT code, Bi's p orbital along the axis of Vzz holds 1.07 electrons, and the two across it 1.03 each on average. These counts move charge from anions to cations, so they compare only between sites with like neighbours, and to about 0.03 electron. In our tests an imbalance of under 0.2 electron followed the gradient poorly.", "The gradient at Au is less sure than the known error says. Those of linear gold(I) were 11 to 38% too small, and those of square-planar gold(III) up to 1.9 mm/s off, most of all where the measured one is near zero.", "At Au and Ge, a coarser mesh of k-points may change the gradient by up to a quarter, or by 0.04 × 10²¹ V/m² where it is small.", "The remaining notes are on the crystal's structure and ground state.", "Spin–orbit coupling takes the ground state's density of states at the Fermi level from 0.34 to 0.41 per eV per atom."]}, "run_times": {"this_property": ["r²SCAN single point with electric field gradients (9 atoms, 2,688 k-points): 2.2 min on 4 vCPUs (Intel Xeon).", "r²SCAN single point with electric field gradients on a coarser k-mesh as a check (9 atoms, 1,188 k-points): 88 s on 4 vCPUs (Intel Xeon).", "r²SCAN single point (9 atoms, 576 k-points): 31 s on 4 vCPUs (AMD EPYC).", "Together these used 17 vCPU-minutes."]}}